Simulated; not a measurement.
{"formula": "Sc4Co2Rh", "space_group": "R-3m", "property": "orbital make-up of the electronic states", "method": {"name": "r²SCAN, with Löwdin's projections of the states", "program": "our DFT code", "known_error": "In our tests on 61 crystals, our DFT code and VASP agreed within 0.05 eV on a centre and 1 point on a share nine times in ten, but another choice of orbitals often changes a share by 10 to 60% of itself, and typically moves a centre by 0.1 eV, or by 0.3 for an early metal's d and 0.7 for a metal's p."}, "notes": ["Our DFT code projects the states on free atoms' orbitals, made orthogonal by Löwdin's method, and our own script averages over energy, so counts and shares are approximate.", "A shell's centre is the mean energy of the middle 80% of its filled states, over all its element's atoms, and its marks are the means around their 10% and 90% points. Its count includes its share of the bonds, so a formally empty shell has one too.", "Energies are from the Fermi level, and states are counted down to −12 eV, or −17 for Sc 3d. A shell may have gaps between its marks, so its centre is a mean and needn't be a level. Weight in a distant band can pull a mark far out, and the centre too.", "Densities of states are of both spins, and are converged to about 5%, except beside narrow peaks and in dips. Those at the Fermi level are averaged over about 0.1 eV, so beside a steep edge they take in its tail.", "The rest of the states lies in shells that aren't named, such as most elements' outer s, or in no orbital, as between the atoms. Most metals' empty p shells aren't projected on, so their neighbours' counts and shares take in part of that weight.", "The d shell of Sc is wide enough to take in part of the neighbours' states, so its weight in the filled states and at the Fermi level can be too high.", "The remaining notes are on the crystal's structure and ground state.", "r²SCAN puts the magnetic metals Cr, Fe and Co too low in energy beside many of their compounds, so one that has been made can seem unstable, most of all where that element is among its competing phases."], "caution": "The crystal's structure or ground state is in some doubt; see the notes after the results.", "structure": {"cell": {"a": 4.44, "c": 21.595}, "sites": [["Sc", "6c", 0, 0, 0.1274], ["Sc", "6c", 0, 0, 0.3789], ["Co", "6c", 0, 0, 0.2531], ["Rh", "3a", 0, 0, 0]], "relaxed_in": "r²SCAN", "starting_structure": "a calculated one from the Alexandria database"}, "values": {"filled_shells": {"Sc 3d": {"electrons_per_atom": 1.9, "centre_eV": -1.6, "lower_mark_eV": -3.4, "upper_mark_eV": -0.3}, "Co 3d": {"electrons_per_atom": 8.0, "centre_eV": -1.44, "lower_mark_eV": -2.5, "upper_mark_eV": -0.7}, "Rh 4d": {"electrons_per_atom": 8.4, "centre_eV": -2.74, "lower_mark_eV": -3.6, "upper_mark_eV": -1.2}}, "states_at_the_fermi_level_per_eV_per_atom": 0.34, "mean_states_per_eV_per_atom_in_ranges_from_the_fermi_level": {"−1.5 to 0 eV": 1.48, "−0.3 to 0 eV": 0.52, "0 to 0.3 eV": 0.39, "0 to 1.5 eV": 0.58}, "shares_at_the_fermi_level_percent": {"Sc 3d": 57, "Co 3d": 14, "Rh 4d": 2, "the rest": 27}, "states_at_the_fermi_level_per_eV_per_atom_of_its_element": {"Sc 3d": 0.34, "Co 3d": 0.17, "Rh 4d": 0.058}}, "ground_state": {"method": "r²SCAN", "program": "our DFT code", "energy_above_hull_meV_per_atom": 110, "magnetic_order": "antiferromagnetic"}, "notes_on_the_results": {"notes": ["Within 1.5 eV of the Fermi level the density of states, per eV and atom and averaged over about 0.1 eV, is highest (2.61) at −1.00 eV. It stays above half of that from −1.83 to −0.63 eV, which reaches beyond those 1.5 eV. Within 1.5 eV of the Fermi level it is lowest (0.33) at +0.05 eV.", "The remaining notes are on the crystal's structure and ground state.", "Only some starts reach its moments, and DFT often gives such a metal moments that the real one lacks, so this one's may not be real.", "In its magnetic order, a distortion strains the crystal by up to 0.5%, which is averaged out in the structure that is given."]}, "run_times": {"this_property": ["Our DFT code, r²SCAN single point with density of states, 2 runs (14 atoms, 200 k-points, 1,215-point k-mesh for the density of states, spin-polarised): 89 s to 1.9 min each on 16 vCPUs (AMD EPYC)."]}}